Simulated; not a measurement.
{"subject": "A step of wet etching: the Ge–H bond of GeH(GeH₃)₂–H, attacked in water by HOCl, as an oxidant, with 3 further water molecules", "context": "The cluster is a free molecule that stands for one site of germanium, with no lattice to hold it. The etchant is met in hypochlorite baths. Clusters and etchants are crossed systematically, so this needn't be a workable etch, and one step's rate isn't a film's etch rate.", "cluster_smiles": "[GeH3][GeH:1]([GeH3])[H:2]", "etchant_smiles": "[OH:3][Cl:4]", "numbered_atoms": "1 is the centre, 2 leaves it, and 3 or an atom like it attacks, and parts from 4. Protons on N, O, S and halogens are free to move, so the names are of the starting forms.", "total_charge": 0, "method": {"search": "A learned potential (OrbMol-v2), with a correction for the solvent that we fitted to DFT, searched at random for the complexes, intermediates and saddles, with protons passing directly or by way of the other molecules. It kept only paths on which the named etchant breaks the named bond, though a water may bind the centre too, and which leave the cluster's other bonds whole. So an attack by another of the molecules, on another bond or on a capping group may be faster. Most of that search ran on a quicker network that we taught to copy the potential, which then refined the lowest. All structures are closed shells, so no path by way of radicals, or of the solid's own electrons and holes, was searched.", "structures_and_vibrations": "B3LYP-D4 in PySCF, in a C-PCM continuum of water with SMD's radii (but at least 2 Å for metals), then converged the lowest candidates, followed each saddle downhill to both its ends by relaxations in short steps, and gave the vibrations, by differences of its forces. Its basis is def2-SVP on H to F, and def2-TZVP on heavier atoms without the main groups' f functions, with diffuse functions on N, chalcogens and halogens. Every structure, vibration and energy here is from DFT or beyond. ", "energies": "Final energies are single points by PySCF, in the def2-TZVPD basis with density fitting, in SMD's continuum of water at 25 °C, with SMD18's radii for Br and I and at least 2 Å for each metal. Elements past Kr have def2's scalar-relativistic core potentials, and there is no other relativity, no spin–orbit coupling and no counterpoise correction. The second continuum is C-PCM, with 1.2 times the van der Waals radii (1.32 Å for H, and at least 2.4 Å for metals) and no surface tensions. The values in a vacuum are on the same structures. There most ions with two or more negative charges don't bind their last electrons, which only the basis holds in. CCSD(T) is a composite estimate of its basis limit in a vacuum, with ωB97M-V's solvation energy added: Hartree–Fock in quadruple zeta, MP2's correlation extrapolated from triple and quadruple zeta (both by PySCF), and Psi4's DLPNO-CCSD(T) less its local MP2 in triple zeta, with its normal cut-offs, but for a tight one on pairs and looser ones on triples. The bases are jun-cc-pV(n+d)Z for H, B to F and Al to Cl, cc-pwCVnZ for the d block, and aug-cc-pwCVnZ less its highest diffuse shell for the heavier p block, with core potentials from Cu on. The d block's outer cores and the heavier p block's d shells are correlated, and other cores are frozen. On 14 small reactions of ours, the local approximation was 0.014 eV (0.6% of their mean size) from canonical CCSD(T) on average, and at most 0.04 eV (3%), and bound every complex a little too weakly.", "charges_and_bond_orders": "Charges, Wiberg's bond orders (both in intrinsic atomic orbitals) and frontier levels are ωB97M-V's in SMD. Atoms are numbered by their lines in that point's own structure, and angles are in degrees.", "free_energies": "A free energy adds to each method's energy the zero-point and thermal terms of a rigid rotor and harmonic oscillator, with Grimme's free-rotor entropy for soft modes, at 1 mol/L. Each state is the lowest arrangement that was found for it, with no symmetry number or entropy of conformers, so values are for one bond. Changes of conformer and of hydrogen bonds, the moves of protons away from an intermediate's centre or within the reactants' and products' complexes, and a metal's uptake of water are all taken to be fast.", "barriers_and_rates": "The barrier is the largest rise in free energy along the path, from the separate reactants, their complex, or any intermediate that is reached before that rise's top. B3LYP-D4, with estimated thermal terms, judges which minima off the path are so reached. But where such a minimum seemed deep enough to raise the barrier, and its way in lay within about 30 kJ/mol of that top, ωB97M-V at 25 °C settles it for all methods. Every method's barrier is along the path that is lowest by ωB97M-V, which needn't be its own lowest. Rates are Eyring's, with no tunnelling or recrossing. The continuum is that of pure water at 25 °C at every temperature, which is a rough stand-in for a hot or concentrated bath, and its own entropy is counted in the energy. Bringing molecules together costs a gas's entropy here, so a barrier from the separate reactants probably grows too fast with temperature, by roughly 15 kJ/mol in 100 K, and these rates give no reliable activation energy."}, "known_errors": "These calculations missed their check against measurements, in every method. On 31 measured rates of molecules in water, ωB97M-V's barriers are 13 kJ/mol (17%) off on average, which is over a hundredfold in rate. It orders 49 of 53 clearly different pairs of molecules' rates rightly, but its differences are about as far off as the measured ones are large. Against 19 etch rates of Si, Ge and their compounds, each taken as one site's barrier, it's 27 kJ/mol (30%) off, and orders only 16 of 21 clear pairs rightly, so it doesn't predict selectivities. Its 22 activation energies are 30 kJ/mol (51%) too low on average. No molecule tested an oxidation, fluoride's attack on Si, or any bond of Si or Ge but Si–O, and nothing tested HfO₂, ZrO₂, a low-k film or any III–V compound but AlN. For bonds of Ge, ωB97M-V rightly makes SiGe slower than Si in TMAH, but with a barrier 40 kJ/mol (46%) too high. That of Ge in H₂O₂ is 57 (83%) too high, which wrongly makes it slower than Si there, though it really etches far faster. The products' complex is the lowest oxidised form that was found, which may lie further steps beyond the last saddle. The search sought only the transfer of the oxidant's O, and not of its Cl, which may be much faster. In our own tests, three new searches in place of the one, with an earlier and less thorough way of following them up, moved 102 barriers by 4 kJ/mol (6%) on average, 13 of them by over 10, and by at most 26. Converging and vibrating the structures again in a triple-zeta basis on every atom moved 21 smaller cases' barriers by 1.2 kJ/mol (1.4%) on average, and by at most 4. The forces leave out the grid's response. Adding it, on a finer grid, moved 34 structures' free energies by 0.3 kJ/mol on average (0.4% of a typical barrier), and by at most 3.", "separate_reactants": {"about": "The zero of every level is the cluster alone at 1 mol/L, and the etchant together with its waters at 1 mol/L, each in the continuum.", "cluster": {"centre": "Ge2", "centre's_charge": 0.15, "centre's_neighbours": [{"atoms": "Ge2–H7", "group": "H, which leaves", "length_ang": 1.546, "bond_order": 0.97, "charge": -0.08}, {"atoms": "Ge2–Ge1", "group": "GeH₃", "length_ang": 2.437, "bond_order": 0.99, "charge": 0.28, "angle_from_the_leaving_atom": 110}, {"atoms": "Ge2–Ge3", "group": "GeH₃", "length_ang": 2.437, "bond_order": 0.99, "charge": 0.28, "angle_from_the_leaving_atom": 110}, {"atoms": "Ge2–H8", "group": "H", "length_ang": 1.546, "bond_order": 0.97, "charge": -0.08, "angle_from_the_leaving_atom": 107}], "highest_filled_eV": -9.348, "lowest_empty_eV": 1.337}, "etchant_with_its_waters": {"molecules": "HOCl + 3 H₂O", "highest_filled_eV": -10.397}}, "mechanism": "oxidation in one step", "lowest_path_found": [{"point": "the reactants' complex", "molecules": "Ge₃H₈ + HOCl + 3 H₂O", "free_energy_at_25_C_kJ_per_mol": {"ωB97M-V": 27.7, "PBE0-D3(BJ)": 26.6, "r²SCAN-D4": 27.7, "LC-ωPBE-D3(BJ)": 26.2, "ωB97M-V in C-PCM": 46.3}, "energy_without_thermal_terms_by_ωB97M-V_kJ_per_mol": -27.1, "centre": "Ge2", "centre's_charge": 0.14, "centre's_neighbours": [{"atoms": "Ge2–H4", "group": "H, which leaves", "length_ang": 1.542, "bond_order": 0.96, "charge": -0.08}, {"atoms": "Ge2–Ge1", "group": "GeH₃", "length_ang": 2.437, "bond_order": 0.99, "charge": 0.27, "angle_from_the_leaving_atom": 110}, {"atoms": "Ge2–Ge3", "group": "GeH₃", "length_ang": 2.437, "bond_order": 0.99, "charge": 0.27, "angle_from_the_leaving_atom": 110}, {"atoms": "Ge2–H13", "group": "H", "length_ang": 1.546, "bond_order": 0.97, "charge": -0.07, "angle_from_the_leaving_atom": 107}]}, {"point": "saddle 1", "what": "Between the two ends of its descents, Ge2–O5 forms, H4–O5 forms, Ge2–H4 breaks and O5–Cl6 breaks.", "unstable_mode_per_cm": "709i", "that_mode_mostly_changes": ["H4–O5", "Ge2–H4"], "free_energy_at_25_C_kJ_per_mol": {"ωB97M-V": 125.8, "PBE0-D3(BJ)": 93.3, "r²SCAN-D4": 66.2, "LC-ωPBE-D3(BJ)": 146.9, "ωB97M-V in C-PCM": 139.3}, "energy_without_thermal_terms_by_ωB97M-V_kJ_per_mol": 81.4, "centre": "Ge2", "centre's_charge": 0.17, "centre's_neighbours": [{"atoms": "Ge2–H4", "group": "H, which leaves", "length_ang": 1.648, "bond_order": 0.67, "charge": 0.03}, {"atoms": "Ge2–Ge1", "group": "GeH₃", "length_ang": 2.439, "bond_order": 0.98, "charge": 0.3, "angle_from_the_leaving_atom": 104}, {"atoms": "Ge2–Ge3", "group": "GeH₃", "length_ang": 2.437, "bond_order": 0.98, "charge": 0.3, "angle_from_the_leaving_atom": 106}, {"atoms": "Ge2–O5", "group": "OH(Cl)", "length_ang": 3.011, "bond_order": 0.1, "charge": -0.52, "hydrogen_bonds_accepted": 1, "angle_from_the_leaving_atom": 9}, {"atoms": "Ge2–H13", "group": "H", "length_ang": 1.544, "bond_order": 0.96, "charge": -0.07, "angle_from_the_leaving_atom": 106}], "other_changing_bonds": [{"atoms": "H4–O5", "length_ang": 1.405, "bond_order": 0.25}, {"atoms": "O5–Cl6", "length_ang": 1.993, "bond_order": 0.7}]}, {"point": "the products' complex", "molecules": "Ge₃H₇Cl + 4 H₂O", "free_energy_at_25_C_kJ_per_mol": {"ωB97M-V": -304.1, "PBE0-D3(BJ)": -300.6, "r²SCAN-D4": -297.6, "LC-ωPBE-D3(BJ)": -304.3, "ωB97M-V in C-PCM": -293.9}, "energy_without_thermal_terms_by_ωB97M-V_kJ_per_mol": -361.1, "centre": "Ge2", "centre's_charge": 0.37, "centre's_neighbours": [{"atoms": "Ge2–H4", "group": "H(O), which leaves", "length_ang": 4.165, "bond_order": 0, "charge": 0.39}, {"atoms": "Ge2–Ge1", "group": "GeH₃", "length_ang": 2.439, "bond_order": 0.97, "charge": 0.3}, {"atoms": "Ge2–Ge3", "group": "GeH₃", "length_ang": 2.438, "bond_order": 0.97, "charge": 0.3}, {"atoms": "Ge2–Cl6", "group": "Cl", "length_ang": 2.299, "bond_order": 0.72, "charge": -0.47, "hydrogen_bonds_accepted": 0}, {"atoms": "Ge2–H13", "group": "H", "length_ang": 1.538, "bond_order": 0.94, "charge": -0.07}]}], "barrier": {"at_25_C_kJ_per_mol": {"ωB97M-V": 125.8, "PBE0-D3(BJ)": 93.3, "r²SCAN-D4": 66.2, "LC-ωPBE-D3(BJ)": 146.9, "ωB97M-V in C-PCM": 139.3}, "range_over_the_methods_kJ_per_mol": 80.7, "that_range_as_percent_of_ωB97M-V's_barrier": 64, "by_ωB97M-V_it_runs": "from the separate reactants to saddle 1", "its_parts_by_ωB97M-V_kJ_per_mol": {"energy_in_a_vacuum": 101.0, "the_continuum": -19.6, "zero_point_energy": -3.5, "thermal_enthalpy": 3.8, "minus_T_times_entropy": 44.1}, "the_same_rise_by_the_structures'_B3LYP-D4_kJ_per_mol": 80.2}, "rates": [{"celsius": 25, "barrier_by_ωB97M-V_kJ_per_mol": 125.8, "log10_of_the_rate_per_second_with_1_mol_per_L_of_etchant": {"ωB97M-V": -9.2, "PBE0-D3(BJ)": -3.6, "r²SCAN-D4": 1.2, "LC-ωPBE-D3(BJ)": -12.9, "ωB97M-V in C-PCM": -11.6}, "log10_of_the_dilute_rate_constant_from_the_separate_reactants_by_ωB97M-V_L_per_mol_s": -9.2}, {"celsius": 80, "barrier_by_ωB97M-V_kJ_per_mol": 134.8, "log10_of_the_rate_per_second_with_1_mol_per_L_of_etchant": {"ωB97M-V": -7.1, "PBE0-D3(BJ)": -2.3, "r²SCAN-D4": 1.8, "LC-ωPBE-D3(BJ)": -10.2, "ωB97M-V in C-PCM": -9.1}}], "net_reaction": {"about": "That bond's reaction with the neutral reagent, between separate molecules in the continuum with no explicit water, each at 1 mol/L but for water, which is pure. The path's own products may differ from these, as by taking up water. Against eight measured equilibria, ωB97M-V's net reactions are 28 kJ/mol (109%) too favourable for the four in which HF replaces a borate's OH, and 6 (47%) off on average for the rest.", "smiles": "OCl + [GeH3][GeH2][GeH3] >> Cl + [OH][GeH]([GeH3])[GeH3]", "free_energy_at_25_C_kJ_per_mol": {"ωB97M-V": -266.3, "PBE0-D3(BJ)": -263.2, "r²SCAN-D4": -266.4, "LC-ωPBE-D3(BJ)": -270.6, "CCSD(T)": -270.2, "ωB97M-V in C-PCM": -260.5}, "energy_without_thermal_terms_by_ωB97M-V_kJ_per_mol": -272.4}, "starts_in_the_search": 8992, "doubts": ["Some of these results are doubtful; see the notes after them."], "series": ["Ge–H, with H or GeH₃ on the centre, in which what changes is the number of GeH₃ groups on the centre", "MH–H with two M′H₃ groups, in which what changes is the elements M and M′", "GeH(GeH₃)₂–H with each etchant"], "structures_ang": {"the separate cluster": ["Ge 0.078 -1.775 1.013", "Ge -0.942 0.286 0.205", "Ge 0.616 1.564 -1.163", "H 1.325 -1.458 1.865", "H -0.905 -2.591 1.881", "H 0.518 -2.656 -0.175", "H -2.202 -0.053 -0.624", "H -1.400 1.145 1.406", "H -0.028 2.865 -1.689", "H 1.074 0.728 -2.376", "H 1.867 1.945 -0.344"], "the reactants' complex": ["Ge -1.191 -1.872 1.791", "Ge -1.529 0.415 1.021", "Ge 0.072 1.925 2.068", "H -1.383 0.479 -0.513", "O -0.312 0.455 -3.013", "Cl 0.355 0.493 -4.584", "O 0.204 -2.027 -1.728", "O 1.436 1.610 -1.516", "O 1.978 -0.645 -0.122", "H -1.918 -2.113 3.131", "H -1.723 -2.896 0.763", "H 0.311 -2.151 2.006", "H -2.968 0.869 1.360", "H 0.335 3.163 1.183", "H 1.419 1.207 2.294", "H -0.446 2.412 3.438", "H 0.362 0.968 -2.434", "H -0.577 -2.365 -1.261", "H -0.113 -1.233 -2.208", "H 1.673 0.852 -0.915", "H 1.035 2.281 -0.942", "H 1.644 -0.607 0.788", "H 1.336 -1.221 -0.606"], "saddle 1": ["Ge -2.600 -1.944 -1.193", "Ge -0.735 -1.089 0.126", "Ge -0.778 -1.577 2.513", "H -0.875 0.548 0.007", "O -0.538 1.911 -0.033", "Cl -0.314 3.887 -0.162", "O 3.058 0.700 -0.761", "O 0.916 1.250 -2.426", "O 1.620 1.472 1.422", "H -2.497 -1.442 -2.647", "H -3.928 -1.460 -0.583", "H -2.574 -3.485 -1.189", "H 0.630 -1.434 -0.506", "H -2.087 -1.050 3.129", "H -0.690 -3.099 2.742", "H 0.416 -0.898 3.215", "H 0.269 1.766 0.575", "H 2.359 0.885 -1.436", "H 3.794 1.288 -0.989", "H 0.311 1.487 -1.692", "H 0.551 0.427 -2.785", "H 2.222 1.166 0.695", "H 1.469 0.691 1.977"], "the products' complex": ["Ge 1.339 -2.202 -1.431", "Ge 1.093 0.213 -1.190", "Ge 2.540 1.413 0.364", "H -2.431 1.432 0.665", "O -3.138 1.055 0.085", "Cl 1.805 1.018 -3.222", "O -1.033 1.853 1.693", "O -2.338 -1.576 0.136", "O -0.021 -0.634 1.183", "H 2.201 -2.520 -2.668", "H 2.016 -2.784 -0.176", "H -0.050 -2.848 -1.602", "H -0.360 0.711 -1.233", "H 2.749 0.592 1.649", "H 3.903 1.663 -0.310", "H 1.901 2.769 0.725", "H -3.970 1.241 0.544", "H -0.434 2.487 1.270", "H -0.575 0.983 1.605", "H -2.708 -0.662 0.050", "H -2.108 -1.845 -0.766", "H -0.835 -1.106 0.870", "H 0.456 -1.253 1.756"]}, "notes_on_the_results": {"doubts": ["The structures' own method gives a barrier 46 kJ/mol lower, so ωB97M-V's own saddle may lie elsewhere."]}, "run_times": ["search by a learned potential (OrbMol-v2) plus a model of solvation, 4 runs (11 to 23 atoms): 18 to 1,011 s each on 16 vCPUs (AMD EPYC).", "convergence of saddles, with the descents to their ends, by B3LYP-D4 in C-PCM water, in PySCF (23 atoms): 1,187 s on 8 vCPUs (AMD EPYC).", "relaxation of the lowest candidates by B3LYP-D4 in C-PCM water, in PySCF, 2 runs (23 atoms): 338 to 432 s each on 8 vCPUs (AMD EPYC).", "vibrations by B3LYP-D4 in C-PCM water, in PySCF, 4 runs (12 to 23 atoms): 214 to 1,093 s each on 16 vCPUs (AMD EPYC, Intel Xeon).", "relaxation of the lowest candidates by B3LYP-D4 in C-PCM water, in PySCF, 5 runs (2 to 12 atoms): 16 to 115 s each on 4 vCPUs (AMD EPYC).", "vibrations by B3LYP-D4 in C-PCM water, in PySCF, 4 runs (2 to 12 atoms): 7 to 227 s each on 4 vCPUs (AMD EPYC).", "search by a learned potential (OrbMol-v2) plus a model of solvation, 2 runs (2 to 3 atoms): 9 to 51 s each on 4 vCPUs (AMD EPYC).", "def2-TZVPD single points in PySCF, in four functionals in SMD water, and in ωB97M-V also in C-PCM and a vacuum, 8 runs (2 to 23 atoms): 9 to 809 s each on 4 vCPUs (AMD EPYC, Intel Xeon)."]}